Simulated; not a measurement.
{"series": "H2O* → OH* + H* on CoSi₂(111)", "what_changes": "the layer that covers the face", "about": "These values are gathered from the members' own records, and the series may have further members that aren't given here. A pair of members is compared in the methods that have both. The methods disagree on it if two put it in opposite orders, each by more than any stated margin, and it's otherwise too close to tell if one is within that margin. Signs are counted likewise. A percentage is null where the mean size is within the margin. Agreement between methods doesn't show that they're right.", "quantities": [{"quantity": "the top above the free molecule, in eV", "methods_and_checks": ["Plane-wave PAW DFT. rev-vdW-DF2 made the structures and vibrations, from starts that learned potentials proposed, and r²SCAN+rVV10, optB88-vdW and RPBE are single points on those structures. optB88-vdW is close kin to rev-vdW-DF2, so their agreement shows little. RPBE has no dispersion, so it binds large fragments too weakly, to the slab and to each other. A star marks what is adsorbed. Energies are electronic, with no zero-point energy unless they say so. PET-MAD ran with D3 dispersion. A covered cell keeps its whole layer, and no barrier to getting through that is counted. Against 15 barriers of small molecules on Ru, Rh, Ir and NiAl, derived from measurements (three are those of functionals that match molecular beams, one of them RPBE), the mean absolute error was 0.41 eV (46% of the mean size) in rev-vdW-DF2, 0.50 (55%) in r²SCAN+rVV10, 0.35 (39%) in optB88-vdW and 0.16 (18%) in RPBE. On average rev-vdW-DF2 put the 7 from the gas 0.56 eV (77%) too low, the 5 splittings on the surface 0.29 eV (31%) too low and the 3 recombinations 0.28 eV (22%) too high. In rev-vdW-DF2, 29 differences between them of over 0.2 eV (0.87 on average) were 58% off, and 86% had the right sign. So rev-vdW-DF2 missed our pass mark (0.2 eV and 25%, with differences under 50% off and 85% right in sign). RPBE met it. Trends between faces are barely tested. No measured case had a halogen, a precursor or a large ligand, or was on Mo or a silicide. That check is of clean faces. Among spectators only two values were checked, water's binding among O on Ru and CO's barrier to burning among O on Rh (with 0.44 of a layer, against the measured 0.5), and the mean absolute error was 0.18 eV (20% of the mean size) in rev-vdW-DF2, 0.33 (37%) in r²SCAN+rVV10, 0.18 (21%) in optB88-vdW and 0.27 (30%) in RPBE. These are too few for a pass."], "members": [{"member": "none", "rev-vdW-DF2": 0.03, "r²SCAN+rVV10": -0.08, "optB88-vdW": 0.08, "RPBE": 0.45}, {"member": "SiCl*, 6 in the cell, or 5.4 a nm²", "note": "Its own record lists doubts.", "rev-vdW-DF2": -0.08, "r²SCAN+rVV10": -0.17, "optB88-vdW": -0.04, "RPBE": 0.44}, {"member": "O*, 12 in the cell, or 10.8 a nm²", "note": "Its own record lists doubts. ", "r²SCAN+rVV10": -0.55, "optB88-vdW": -0.36, "RPBE": 0.1}, {"member": "Si*, 18 in the cell, or 16.1 a nm²", "rev-vdW-DF2": 0.1, "r²SCAN+rVV10": -0.06, "optB88-vdW": 0.11, "RPBE": 0.54}]}]}